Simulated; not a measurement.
{"formula": "BaCO3", "space_group": "Pnma", "property": "point defect", "of": {"defect": "interstitial Ba"}, "method": {"name": "HSE06 supercell at one k-point, with the atoms held where r²SCAN left them after a search in PBEsol, and corrected for its size", "program": "VASP 6.6.1, with our DFT code for the band gap and the permittivities, and pydefect 0.10.1 for the correction", "known_error": "This sort of defect wasn't checked systematically, but donors' levels deeper than 0.1 eV were 0.3 eV from measured ones on average, and anion vacancies' 0.5 eV."}, "notes": ["Charges from +2 to −2 were calculated, in a supercell of 80 atoms whose images lie 11.0 Å apart. There, at one mean-value k-point, away from Γ, VASP relaxed eleven defect structures with PBEsol, and then, with r²SCAN, the best at each charge that the defect held. A relaxation stops, often at its first step in the second functional, once it is predicted to gain under 4 meV more in the first or 8 meV in the second, and that gain is counted. One that runs out of steps may have up to 50 meV left. The size correction (after Kumagai and Oba) uses a static permittivity of 6.9 to 7.8 by axis.", "Only its likeliest places were calculated, so a lower one may have been missed. Only the nearest neighbours are listed, so longer bonds may be left out.", "The remaining notes are on the crystal's structure and ground state.", "The gap in r²SCAN is typically 20 to 30% too narrow, by our tests."], "caution": "Some of these results are doubtful; see the notes after them.", "values": {"host_band_gap_eV": 6.27, "stable_charges": [2, 0], "further_charges_may_be_stable": true, "transition_levels": [{"charges": "+2/0", "above_valence_band_eV": 4.94, "below_conduction_band_eV": 1.33}]}, "structure": {"cell": {"a": 6.396, "b": 5.332, "c": 8.948}, "sites": [["Ba", "4c", 0.2458, 0.25, 0.0838], ["C", "4c", 0.0823, 0.25, 0.7441], ["O", "4c", 0.0892, 0.25, 0.6001], ["O", "8d", 0.0825, 0.0406, 0.8163]], "relaxed_in": "r²SCAN", "starting_structure": "a measured one from the Crystallography Open Database"}, "ground_state": {"method": "r²SCAN", "program": "our DFT code", "energy_above_hull_meV_per_atom": 0, "magnetic_order": "none"}, "notes_on_the_results": {"notes": ["VASP then ran HSE06 on five of the defect's structures and on the perfect cell, with the atoms held. Those are the states that were stable in r²SCAN or might become so, and the hybrid hasn't tested any other charge. The valence-band top is the perfect cell's highest level, moved by r²SCAN's step from its k-point to the true top, and the gap of 6.3 eV is HSE06's by our DFT code.", "The study in r²SCAN has these doubts. At a charge of +1 the electron is loosely trapped. In our tests such ones came out up to 1.1 eV deeper than in HSE06, so that charge's energy and levels aren't settled. A charge more negative than 0 would be unusual for this defect, and isn't counted. Whether a charge more negative than +1 is stable isn't known, since that turns on an energy that this method can't give. The hybrid ran only on its structures, so a level beside a charge of −2 isn't settled here either.", "As the Fermi level rises through the gap, the defect's charge seems to go from +2 to 0, then −1, then −2. (+2/0) lies 4.94 eV above the valence-band top and 1.33 eV below the conduction-band bottom. It takes more than one electron at once, but there the charge +1 lies 0.10 eV higher, so near that a negative U isn't shown. (0/−1) isn't settled, and came out 5.11 eV above the valence-band top and 1.17 eV below the conduction-band bottom. (−1/−2) isn't settled, and came out 5.24 eV above the valence-band top and 1.03 eV below the conduction-band bottom.", "Counting from the valence-band top, the study from r²SCAN's energies, in the same gap, has (+2/+1) at 4.04 eV; (+1/−2) unsettled at 5.28 eV. That study's energy at a charge of +1 isn't plain r²SCAN's, whose self-interaction tends to spread a carrier. The trapped electron's energy is taken from its orbital, as calculated in the same structure without that carrier. Not all of that study's levels are settled.", "At a charge of +2, it has 7 O at 2.45 to 2.82 Å, and 2 Ba atoms have moved 0.6 to 0.7 Å away from it. At a charge of 0, it has 7 O at 2.45 to 2.83 Å, and 2 Ba atoms have moved 0.7 Å away from it. At a charge of −1, with one unpaired electron and 45% of the atoms' spin on one C, it has 7 O at 2.44 to 2.87 Å and 1 C at 2.94 Å, and one C atom has moved 0.9 Å off its site. At a charge of −2, it has 6 O at 2.41 to 2.80 Å, and 4 C atoms have moved 0.7 to 0.9 Å off their sites.", "At a charge of +1, HSE06 leaves a force of 0.8 eV/Å, net of any in the perfect cell, on an atom of a localised state that misses being stable by 0.10 eV, so that state might gain up to some tenths of an eV by relaxing. With self-interaction taken out, the study in r²SCAN traps an electron 2.23 eV from the conduction-band bottom, at a charge of +1. Methods can differ by half an eV or more on such a carrier, even on one structure.", "At a charge of −1 or −2 the defect has more electrons than its kind usually holds. The extra electrons may be trapped on the host's atoms beside it, and no run shows whether they would be lower if trapped far away.", "HSE06 often makes so wide a gap too narrow, by a few tenths of an eV or, in the widest, by over 2 eV, so levels may lie further from one edge or both than is given, and one just inside the true gap may be missed."]}, "run_times": {"this_property": ["Our DFT code, r²SCAN single point (20 atoms, 36 k-points): 11 s on 4 vCPUs (AMD EPYC).", "Our DFT code, HSE06 single point (20 atoms, 24 k-points): 39 s on 16 vCPUs (AMD EPYC).", "Our DFT code, r²SCAN single point with band energies (20 atoms, 90 k-points, bands at 4 k-points): 13 s on 4 vCPUs (AMD EPYC).", "Our DFT code, r²SCAN DFPT Γ-point phonons, permittivity and Born charges with their ground state (20 atoms, 36 k-points, further k-points of its own for the field's response): 31 s on 16 vCPUs (AMD EPYC).", "pydefect, finite-size charge corrections, 29 runs: 2 to 9 s each on 4 vCPUs, summing to 1.7 min.", "Its runs, timed or not, include those on the perfect crystal, and the semilocal search for the defect's structures."]}}